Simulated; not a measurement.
{"formula": "YSc6S8", "space_group": "Fm-3m", "property": "electric field gradients and quadrupole couplings", "method": {"name": "r²SCAN", "program": "dft", "known_error": "In our tests on 74 crystals, 83 quadrupole couplings of various elements lay typically 10% from the measured ones, and within 25% four times in five, though small ones can be far off."}, "notes": ["The gradients are for atoms at rest. Vzz is the tensor's principal value of largest size. A coupling is the size of eQVzz/h, for the isotope's tabulated quadrupole moment Q (Stone, IAEA, INDC(NDS)-0833, 2021). A site's number counts its element's sites in the structure's order."], "caution": "Some of these results are doubtful; see the notes after them.", "structure": {"cell": {"a": 10.458}, "sites": [["Y", "4a", 0, 0, 0], ["Sc", "24d", 0, 0.25, 0.25], ["S", "8c", 0.25, 0.25, 0.25], ["S", "24e", 0.2576, 0, 0]], "relaxed_in": "r²SCAN", "starting_structure": "a calculated one from the Alexandria database"}, "values": {"sites": {"Y": {"Vzz_1e21_V_per_m2": 0.0}, "Sc": {"Vzz_1e21_V_per_m2": -0.46, "asymmetry": 0.23, "Vzz_axis": "along ⟨110⟩", "isotope": "45Sc", "quadrupole_coupling_size_MHz": 2.46, "highest_NQR_line_MHz": 0.524}, "S1": {"Vzz_1e21_V_per_m2": 0.0}, "S2": {"Vzz_1e21_V_per_m2": -3.05, "asymmetry": 0.0, "isotope": "33S", "quadrupole_coupling_size_MHz": 5.12, "highest_NQR_line_MHz": 2.56}}}, "ground_state": {"method": "r²SCAN", "program": "dft", "energy_above_hull_meV_per_atom": 28, "magnetic_order": "none"}, "notes_on_the_results": {"notes": ["At Sc, a coarser mesh of k-points changes the gradient by 15%.", "At S2, a coarser mesh of k-points may change the gradient by up to a quarter, or by 0.04 × 10²¹ V/m² where it is small."]}, "run_times": {"this_property": ["r²SCAN single point with electric field gradients, 2 runs (15 atoms): 10 s (7×7×7 k-mesh) and 14 s (9×9×9 k-mesh) on 4 vCPUs (AMD EPYC)."]}}